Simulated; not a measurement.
{"formula": "Mn3SnO6", "space_group": "Pc", "property": "relaxed structure and formation energy", "method": {"name": "r²SCAN+U (U = 1.7 eV on Mn)", "program": "dft", "known_error": "On oxides and halides with a U in our tests, it missed measured formation enthalpies by 0.03 eV per atom and volumes by 1% on average. Its competing phases and elements may have used any of our builds. Put on one zero, their energies agreed within 0.13 meV per atom in nine of ten, but about one magnetic run in fifty ended in another state."}, "notes": ["A learned potential took the relaxation's first steps, and DFT finished it. No distortion of lower symmetry was looked for, except any that an order of spins or orbitals brings, so the crystal may be unstable against one.", "The values with spin–orbit coupling rest on a further run, with no atom moved and the spins started along c. All the others leave it out.", "The hull is built from a list of measured and predicted phases of these elements, in the same method. Most of those were relaxed by a learned potential and then loosely by DFT, which in a few left the potential's cell as it was.", "The energies of the metals with a U, and of O₂, F₂ and Cl₂, each have a shift that is fitted to measured formation enthalpies.", "A label such as Mn1 counts that element's sites, in the structure's order.", "The formation energy is relative to Mn's fitted energy, grey Sn and O₂'s fitted energy.", "Our list of phases has no other structure of this formula, so none was compared.", "In our tests on oxides, the gap in r²SCAN with a U missed measured ones by 0.5 eV on average, and was about as often too wide as too narrow.", "r²SCAN+U can choose the wrong magnetic order, or give one to a crystal that really has none.", "With a U, an order of the d orbitals can distort a crystal far more than it really does."], "caution": "Some of these results are doubtful; see the notes after them.", "values": {"formation_energy_eV_per_atom": -1.946, "energy_above_hull_meV_per_atom": 87, "band_gap_eV": 0.87, "gap_is_direct": false, "least_direct_gap_eV": 0.89, "density_g_per_cm3": 5.77, "volume_Å3_per_atom": 10.91, "magnetic_order": "antiferromagnetic", "kind_of_order_is_decided_in_this_method": true, "net_moment_μB_per_formula_unit": 0.0, "formation_energy_with_spin_orbit_eV_per_atom": -1.944, "band_gap_with_spin_orbit_eV": 0.87, "dimensions_of_bonding": 3, "is_polar": true, "nearest_neighbours_Å": {"Mn–O": 1.87, "Sn–O": 2.02}, "neighbours": {"Mn1": "6 O at 1.92 to 2.38 Å [MnO₆ octahedron, uneven bonds, angles 73 to 117°; 1 more O at 2.87 Å]", "Mn2": "6 O (4 at 1.87 to 2.01 and 2 at 2.38 to 2.51 Å) [MnO₆ octahedron, uneven bonds, angles 71 to 105°]", "Mn3": "6 O at 2.11 to 2.44 Å [MnO₆ trigonal prism; 1 more O at 2.90 Å]", "Sn": "6 O at 2.02 to 2.12 Å [SnO₆ octahedron, angles 79 to 100°]", "O1": "3 Mn (1 at 1.87, 1 at 2.13 and 1 at 2.38 Å) and 1 Sn at 2.02 Å", "O2 and O4": "3 Mn (2 at 1.91 to 2.12 and 1 at 2.38 to 2.44 Å) and 1 Sn at 2.06 to 2.12 Å", "O3": "3 Mn (1 at 2.01, 1 at 2.02 and 1 at 2.11 Å) and 1 Sn at 2.10 Å", "O5": "3 Mn (1 at 1.94, 1 at 2.12 and 1 at 2.51 Å) and 1 Sn at 2.05 Å", "O6": "3 Mn (1 at 1.92, 1 at 2.25 and 1 at 2.37 Å) and 1 Sn at 2.07 Å"}, "shortest_distances_of_other_pairs_Å": {"Mn–Mn": 2.87, "Mn–Sn": 3.11}, "lowest_mixture_of_other_formulas": [{"formula": "Mn3O4", "space_group": "I4_1/amd", "share_of_atoms": 0.7, "formation_energy_eV_per_atom": -2.061}, {"formula": "SnO2", "space_group": "P4_2/mnm", "share_of_atoms": 0.3, "formation_energy_eV_per_atom": -1.968, "structure_is_from": "the Materials Project"}], "energy_above_that_mixture_meV_per_atom": 87}, "structure": {"cell": {"a": 5.076, "b": 5.232, "c": 9.574, "beta": 120.86}, "sites": [["Mn", "2a", 0, 0.1839, 0], ["Mn", "2a", 0.209, 0.2457, 0.718], ["Mn", "2a", 0.4184, 0.3036, 0.4525], ["Sn", "2a", 0.7062, 0.2587, 0.2128], ["O", "2a", 0.0905, 0.0678, 0.2612], ["O", "2a", 0.3059, 0.4593, 0.1356], ["O", "2a", 0.3813, 0.0362, 0.607], ["O", "2a", 0.6389, 0.3395, 0.9802], ["O", "2a", 0.7831, 0.1407, 0.435], ["O", "2a", 0.9907, 0.4249, 0.8025]], "relaxed_in": "r²SCAN+U (U = 1.7 eV on Mn)", "before_relaxation": {"source": "a calculated one from the Alexandria database", "space_group": "P2_1/c", "cell": {"a": 5.145, "b": 5.326, "c": 9.665, "beta": 120.25}, "sites": [["Mn", "2a", 0, 0, 0], ["Mn", "4e", 0.2062, 0.0621, 0.7263], ["Sn", "2d", 0.5, 0, 0.5], ["O", "4e", 0.1113, 0.1987, 0.4354], ["O", "4e", 0.1906, 0.6976, 0.3991], ["O", "4e", 0.4334, 0.1019, 0.2734]]}}, "notes_on_the_results": {"notes": ["The crystal's relaxation began in space group P2_1/c with 20 atoms in the primitive cell, and didn't keep that symmetry.", "Through its 6 O, Mn1 shares a face with 1 Mn, edges with 1 Mn and 2 Sn, and corners with 7 Mn (Mn–O–Mn 108 to 143°) and 2 Sn. Through its 6 O, Mn2 shares a face with 1 Mn, edges with 2 Mn, and corners with 5 Mn (Mn–O–Mn 97 to 124°) and 6 Sn. Through its 6 O, Mn3 shares edges with 3 Mn and 2 Sn, and corners with 6 Mn (Mn–O–Mn 97 to 143°) and 2 Sn. Through its 6 O, Sn shares edges with 4 Mn, and corners with 10 Mn.", "Against the structure on which the magnetic orders were first compared, the lowest one's relaxation shifts atoms by up to 0.18 Å.", "Occupations of the d shells' natural orbitals, out of 1 for each spin, with U = 1.7 eV on Mn: Mn2, majority 1.00, 0.99 × 2, 0.98, 0.47 and minority 0.25, 0.12, 0.10, 0.07, 0.06; Mn3, majority 1.00 × 2, 0.99 × 2, 0.96 and minority 0.09, 0.08, 0.04 × 2, 0.03; Mn1, majority 1.00 × 2, 0.99 × 2, 0.53 and minority 0.22, 0.12, 0.07, 0.06 × 2.", "The electrons with a U may settle in several states, and this is the lowest that a search found in this cell. The orbitals with a U have less symmetry than the starting structure, and the atoms were free to follow.", "The band gap is indirect, from the zone-boundary point k = (0.5, 0.5, 0) to the zone-boundary point k = (0.5, 0.5, −0.5). The least direct gap lies at the zone-boundary point k = (0.5, 0.5, −0.5). Here k is in the reciprocal axes of the conventional cell."]}, "run_times": {"relaxation_and_ground_state": ["The learned potential PET-OMat, first guess at the structure, which DFT may not use (20 atoms): 9 s on 4 vCPUs (AMD EPYC).", "r²SCAN+U single point, 6 runs (20 atoms, spin-polarised): from 21 s to 43 s (both of those: 48 k-points) on 4 vCPUs (AMD EPYC), summing to 2.8 min.", "r²SCAN+U single point, 81 runs (spin-polarised): from 11 s (20 atoms, 120 k-points, light settings) to 65 s (20 atoms, 200 k-points) on 16 vCPUs, summing to 31 min.", "r²SCAN+U search for the lowest filling of the orbitals, 3 runs (20 atoms, 12 k-points, spin-polarised, light settings): 23 to 89 s each on 4 vCPUs (AMD EPYC), summing to 2.2 min.", "r²SCAN+U relaxation, 10 runs (spin-polarised): from 36 s (20 atoms, 48 k-points, 9 steps) to 2.8 min (20 atoms, 180 k-points, 12 steps) on 16 vCPUs (AMD EPYC), summing to 12 min.", "r²SCAN+U single point with band energies, 4 runs (20 atoms, spin-polarised): from 18 s (60 k-points, bands at 17 k-points) to 96 s (200 k-points, bands at 331 k-points) on 16 vCPUs (AMD EPYC), summing to 3.5 min.", "r²SCAN+U+SOC single point with band energies (20 atoms, 60 k-points, bands at 17 k-points): 40 s on 16 vCPUs (AMD EPYC).", "Together these used 13 vCPU-hours."]}}